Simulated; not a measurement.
{"material": "amorphous SiO₂/largely crystalline HfO₂ with an oxide layer of 50% Lu and 50% Pa", "family": "dipole layers between amorphous silica and largely crystalline hafnia", "design": {"dopant": "Lu", "codopant": "Pa", "share": 50}, "added_cations_1e14_per_cm2": {"Lu": 3.63, "Pa": 3.63}, "method": "Learned potentials made this structure. NEP89 quenched the two films, and PET-MAD relaxed them, and then, with every mass set to 25 u, melted the middle of the stack at 5000 K, held it at 3200 K for 4.5 ps, cooled it to 1400 K in 9 ps and then to 100 K, and relaxed it. r²SCAN at 500 eV (PAW, Γ point, dipole correction) then relaxed it for up to 12 steps, towards 0.12 eV/Å. Atoms tagged 0 stayed where the potentials put them, and those tagged 2 moved as one body. The undoped stacks' and crystalline oxides' values were calculated beforehand in the DFT code, with the same PAW files. A threshold shift is the vacuum step of a blank, which is the same stack with a layer of HfO₂, less this stack's.", "check_against_measurements": "This method missed its check: for six elements, differences between mean shifts were 0.32 V off, where 0.25 was allowed and predicting no change gives 0.44. That supports a large change's direction, and not its size. The other quantities are unchecked. No measured shift was compared for Lu. No measured shift was compared for Pa.", "limits": "There is no silicon channel, gate metal or fixed charge, and the layer was put at the interface by hand. The potentials have no explicit long-range electrostatics. PET-MAD's energies favour large dipoles more than r²SCAN's do, so it probably exaggerates differences between layers. The slab's free faces can set its gap. The melt's height is fixed by an assumed volume for each oxide, which the added thickness mostly repeats.", "note": "This is one small glass. Its step scatters from glass to glass by 0.6 to 1.2 V, depending on the layer, so only the mean of many is a prediction. A state's shares are as the DFT code divides it among the atoms, and another division would give other shares.", "zero_of_the_shifts": "The blank only adds HfO₂ to HfO₂, which should shift nothing, yet its vacuum step lies 0.26 ± 0.05 V from that of the stack with no layer, for an unknown cause. So the zero of these shifts is unsure by about that much, and those from the blank were mostly more negative than the measured ones.", "threshold_shift_of_all_cells_V": {"mean": 0.011, "standard_error": 0.061, "cells": 128, "mean_from_the_stack_with_no_layer": 0.276}, "r2SCAN": {"vacuum_step_hafnia_less_silica_eV": -1.618, "slab_gap_eV": 2.439, "highest_filled_state_shares": {"O": 0.95, "Si": 0.0, "Hf": 0.04, "Lu": 0.0, "Pa": 0.0}, "lowest_empty_state_shares": {"O": 0.12, "Si": 0.0, "Hf": 0.0, "Lu": 0.0, "Pa": 0.87}, "threshold_shift_V": 0.0, "largest_force_left_eV_per_angstrom": 0.073, "dopants": {"Lu": {"effective_coordination_number": 5.07, "oxygen_bond_angstrom": 2.189, "share_of_its_oxygens_on_Si": 0.47, "share_of_its_oxygens_on_Hf": 0.53}, "Pa": {"effective_coordination_number": 5.11, "oxygen_bond_angstrom": 2.174, "share_of_its_oxygens_on_Si": 0.4, "share_of_its_oxygens_on_Hf": 0.55}}, "Si_O_Si_bridges": 39, "oxygens_on_one_Si": 18, "O_O_bonds": 0}, "structure_from_the_learned_potentials": {"cell_angstrom": [10.5, 10.5, 30.0], "elements": "O O O O O O Si Si O Si Si O Si Si O O O Si O O O O O Si O Si O O O O O O Si O O Si Si Si O Si O O O O Si O O O Si O O Si Si Si O Si O O O Si O Si O O O Si O O O Si O O O Hf O Hf O O Hf O O O O O Hf Hf O O O O O O Hf O Hf O O O O Hf O O O O O O Hf Hf Hf Hf O O Hf O O O Hf Hf O O O Hf O O O Hf Hf Hf O Hf O O O Hf Hf O O Hf O O O O O Hf O O O O Lu Pa O O Pa O Lu O O Pa O Lu O Pa O Lu O O O O", "tags": "010010110101110000001111100001100101110110010101000011100010001111111111211221122212122212112112111122211112121122222122212122222121121112112111111111111111111111111111", "positions_angstrom": [[6.141, 8.973, 7.609], [1.008, 6.01, 11.955], [9.391, 1.949, 9.369], [10.166, 5.298, 6.563], [0.872, 7.626, 10.068], [6.963, 2.756, 8.722], [8.326, 3.207, 9.539], [0.939, 9.052, 13.799], [1.742, 6.793, 5.791], [4.383, 8.393, 10.568], [8.683, 5.002, 7.169], [8.779, 0.263, 11.481], [4.88, 1.559, 14.19], [1.324, 10.269, 16.532], [5.403, 3.307, 6.764], [3.148, 7.397, 7.968], [1.824, 9.548, 8.292], [3.17, 6.574, 6.563], [3.683, 3.306, 8.742], [4.172, 9.455, 9.358], [5.525, 7.411, 10.087], [6.442, 1.961, 13.886], [8.69, 5.977, 12.801], [3.435, 4.049, 10.273], [8.773, 6.484, 15.779], [0.199, 6.823, 6.313], [8.494, 9.266, 6.885], [4.538, 7.1, 5.835], [6.724, 8.22, 5.314], [2.935, 3.262, 11.62], [10.359, 2.617, 20.971], [7.877, 6.436, 6.948], [0.592, 8.653, 8.879], [2.338, 5.209, 9.901], [10.077, 9.801, 9.363], [9.02, 0.416, 9.87], [1.875, 6.549, 10.691], [3.704, 9.517, 13.091], [7.638, 0.006, 9.123], [7.478, 6.768, 12.028], [8.956, 3.948, 16.495], [3.407, 5.007, 6.815], [8.854, 4.558, 8.743], [3.19, 7.398, 11.032], [5.357, 8.448, 6.252], [9.445, 3.768, 13.917], [4.016, 9.436, 6.594], [3.941, 0.598, 13.296], [8.147, 7.855, 6.103], [7.968, 3.675, 6.484], [6.979, 1.038, 6.776], [7.304, 10.127, 7.597], [2.895, 3.695, 13.241], [5.766, 5.822, 10.115], [10.028, 9.055, 13.059], [4.506, 4.257, 7.73], [0.11, 7.644, 7.715], [5.345, 5.358, 8.644], [4.727, 9.223, 11.879], [3.329, 9.028, 8.043], [9.567, 7.525, 5.335], [6.842, 2.643, 7.112], [8.013, 3.338, 11.085], [1.42, 3.282, 13.813], [6.913, 2.237, 17.052], [8.538, 9.598, 12.621], [4.804, 4.752, 10.913], [7.733, 10.05, 13.936], [7.295, 5.869, 10.646], [7.919, 5.061, 15.922], [1.0, 7.591, 14.609], [3.086, 5.261, 13.57], [10.348, 3.626, 24.684], [7.292, 0.732, 15.576], [10.309, 7.832, 20.641], [10.346, 10.316, 23.159], [5.097, 9.198, 22.872], [6.869, 5.373, 20.99], [5.2, 6.602, 20.468], [5.096, 6.476, 22.672], [5.097, 3.946, 22.862], [6.844, 3.627, 24.682], [6.026, 7.538, 15.605], [8.596, 9.201, 22.866], [1.579, 1.463, 20.598], [6.846, 5.065, 23.152], [10.349, 6.432, 24.624], [10.344, 1.183, 24.636], [3.348, 2.607, 20.895], [1.595, 9.196, 22.867], [10.458, 5.336, 21.05], [3.469, 7.743, 20.509], [1.596, 7.724, 24.256], [3.327, 0.111, 21.01], [3.322, 4.002, 19.438], [8.597, 3.951, 22.87], [5.661, 7.995, 18.305], [8.828, 5.301, 19.073], [3.24, 5.287, 21.022], [6.862, 9.44, 19.272], [5.104, 1.225, 22.675], [8.596, 6.479, 22.67], [3.343, 8.872, 24.686], [6.832, 0.097, 21.015], [1.451, 0.076, 19.136], [1.219, 1.374, 16.759], [5.044, 1.42, 20.522], [1.596, 2.477, 24.261], [8.541, 6.658, 20.505], [5.096, 7.725, 24.259], [6.088, 6.496, 12.773], [6.839, 2.534, 20.468], [10.348, 5.063, 23.153], [3.347, 6.43, 24.628], [1.601, 6.473, 22.67], [10.345, 8.874, 24.683], [3.346, 10.31, 23.158], [7.393, 7.536, 16.967], [6.846, 6.433, 24.627], [6.847, 8.874, 24.685], [8.597, 1.231, 22.675], [10.285, 9.34, 19.249], [1.598, 3.944, 22.866], [1.579, 2.908, 19.056], [3.348, 3.624, 24.683], [3.347, 5.062, 23.153], [8.596, 7.729, 24.254], [5.098, 2.479, 24.257], [3.349, 1.182, 24.627], [8.643, 1.446, 20.575], [1.592, 1.224, 22.678], [8.522, 8.014, 18.718], [3.286, 6.756, 16.432], [6.847, 10.316, 23.16], [10.378, 4.023, 19.503], [10.313, 0.067, 21.024], [4.054, 2.951, 14.14], [8.597, 2.478, 24.261], [4.914, 5.259, 19.029], [8.92, 2.702, 18.932], [6.851, 1.184, 24.635], [6.934, 5.487, 17.205], [1.524, 7.961, 18.831], [1.63, 6.717, 20.536], [7.078, 9.652, 16.877], [0.831, 5.107, 15.793], [7.861, 8.322, 11.858], [6.821, 7.894, 20.636], [4.802, 9.118, 16.294], [1.436, 6.942, 16.864], [2.13, 9.248, 12.721], [5.121, 0.008, 19.025], [6.878, 3.632, 18.543], [2.752, 9.544, 16.947], [3.249, 9.409, 19.216], [0.157, 9.275, 17.119], [6.849, 4.749, 14.775], [0.107, 5.63, 13.735], [4.039, 8.539, 14.329], [7.499, 3.689, 13.025], [1.573, 5.422, 18.87], [0.082, 2.752, 15.581], [5.148, 0.637, 15.529], [4.787, 6.374, 14.334], [4.806, 2.708, 18.85], [1.166, 10.21, 14.896], [8.614, 0.046, 19.103], [9.209, 1.317, 15.412]]}, "structure_after_r2SCAN": {"cell_angstrom": [10.5, 10.5, 30.0], "elements": "O O O O O O Si Si O Si Si O Si Si O O O Si O O O O O Si O Si O O O O O O Si O O Si Si Si O Si O O O O Si O O O Si O O Si Si Si O Si O O O Si O Si O O O Si O O O Si O O O Hf O Hf O O Hf O O O O O Hf Hf O O O O O O Hf O Hf O O O O Hf O O O O O O Hf Hf Hf Hf O O Hf O O O Hf Hf O O O Hf O O O Hf Hf Hf O Hf O O O Hf Hf O O Hf O O O O O Hf O O O O Lu Pa O O Pa O Lu O O Pa O Lu O Pa O Lu O O O O", "tags": "010010110101110000001111100001100101110110010101000011100010001111111111211221122212122212112112111122211112121122222122212122222121121112112111111111111111111111111111", "positions_angstrom": [[6.141, 8.973, 7.609], [1.16, 6.115, 12.065], [9.391, 1.949, 9.369], [10.166, 5.298, 6.563], [0.91, 7.623, 10.069], [6.963, 2.756, 8.722], [8.33, 3.206, 9.526], [1.109, 9.207, 13.78], [1.742, 6.793, 5.791], [4.447, 8.418, 10.558], [8.683, 5.002, 7.169], [8.858, 0.314, 11.486], [5.061, 1.67, 14.196], [1.485, 10.411, 16.497], [5.403, 3.307, 6.764], [3.148, 7.397, 7.968], [1.824, 9.548, 8.292], [3.17, 6.574, 6.563], [3.683, 3.306, 8.742], [4.172, 9.455, 9.358], [5.563, 7.422, 10.056], [6.614, 2.122, 13.915], [8.829, 6.071, 12.686], [3.516, 4.069, 10.29], [8.979, 6.605, 15.615], [0.199, 6.823, 6.313], [8.494, 9.266, 6.885], [4.538, 7.1, 5.835], [6.724, 8.22, 5.314], [3.044, 3.319, 11.679], [10.571, 2.781, 20.936], [7.877, 6.436, 6.948], [0.592, 8.653, 8.879], [2.418, 5.246, 9.96], [10.077, 9.801, 9.363], [9.027, 0.419, 9.862], [1.95, 6.596, 10.725], [3.9, 9.618, 13.063], [7.638, 0.006, 9.123], [7.586, 6.846, 11.939], [9.165, 4.126, 16.536], [3.407, 5.007, 6.815], [8.854, 4.558, 8.743], [3.243, 7.469, 11.068], [5.357, 8.448, 6.252], [9.595, 4.038, 14.004], [4.016, 9.436, 6.594], [4.207, 0.691, 13.248], [8.147, 7.855, 6.103], [7.968, 3.675, 6.484], [6.979, 1.038, 6.776], [7.304, 10.127, 7.597], [3.068, 3.824, 13.271], [5.836, 5.84, 10.087], [10.177, 9.114, 13.052], [4.506, 4.257, 7.73], [0.11, 7.644, 7.715], [5.345, 5.358, 8.644], [4.878, 9.256, 11.839], [3.329, 9.028, 8.043], [9.567, 7.525, 5.335], [6.842, 2.643, 7.112], [8.027, 3.381, 11.072], [1.583, 3.505, 13.911], [7.114, 2.467, 17.051], [8.664, 9.68, 12.652], [4.912, 4.755, 10.908], [7.936, 10.183, 13.993], [7.394, 5.967, 10.554], [8.115, 5.204, 15.91], [1.204, 7.773, 14.628], [3.39, 5.362, 13.561], [10.564, 3.798, 24.654], [7.476, 0.938, 15.618], [10.528, 7.989, 20.635], [10.562, 10.489, 23.128], [5.313, 9.37, 22.841], [7.081, 5.529, 20.949], [5.436, 6.767, 20.434], [5.312, 6.648, 22.642], [5.313, 4.119, 22.832], [7.061, 3.799, 24.651], [6.321, 7.746, 15.527], [8.812, 9.374, 22.836], [1.787, 1.63, 20.572], [7.062, 5.237, 23.122], [10.565, 6.605, 24.594], [10.56, 1.355, 24.605], [3.562, 2.763, 20.873], [1.812, 9.369, 22.837], [10.709, 5.487, 20.998], [3.707, 7.891, 20.465], [1.812, 7.896, 24.225], [3.534, 0.273, 20.979], [3.56, 4.135, 19.415], [8.814, 4.124, 22.84], [5.93, 8.104, 18.256], [8.996, 5.432, 19.09], [3.451, 5.439, 20.974], [7.079, 9.6, 19.232], [5.32, 1.398, 22.644], [8.813, 6.651, 22.639], [3.56, 9.045, 24.656], [7.043, 0.257, 20.979], [1.654, 0.248, 19.104], [1.392, 1.518, 16.718], [5.266, 1.569, 20.496], [1.813, 2.65, 24.23], [8.759, 6.832, 20.486], [5.312, 7.898, 24.228], [6.246, 6.477, 12.726], [7.042, 2.696, 20.451], [10.565, 5.235, 23.122], [3.563, 6.602, 24.598], [1.817, 6.646, 22.64], [10.561, 9.046, 24.652], [3.562, 10.483, 23.127], [7.641, 7.731, 16.921], [7.062, 6.605, 24.596], [7.063, 9.047, 24.654], [8.814, 1.403, 22.644], [10.495, 9.492, 19.244], [1.814, 4.117, 22.836], [1.797, 3.093, 19.033], [3.564, 3.796, 24.653], [3.564, 5.235, 23.123], [8.812, 7.901, 24.224], [5.314, 2.651, 24.226], [3.565, 1.354, 24.597], [8.844, 1.602, 20.554], [1.809, 1.396, 22.647], [8.761, 8.16, 18.698], [3.631, 6.97, 16.446], [7.063, 10.489, 23.129], [10.574, 4.168, 19.471], [10.528, 0.232, 20.995], [4.163, 3.01, 14.197], [8.813, 2.651, 24.231], [5.19, 5.376, 19.007], [9.089, 2.875, 18.945], [7.067, 1.356, 24.605], [7.209, 5.701, 17.204], [1.742, 8.129, 18.836], [1.855, 6.864, 20.514], [7.295, 9.842, 16.906], [1.019, 5.381, 15.826], [7.948, 8.413, 11.899], [7.043, 8.059, 20.613], [4.994, 9.225, 16.266], [1.754, 7.115, 16.897], [2.306, 9.426, 12.72], [5.328, 0.136, 18.994], [7.089, 3.855, 18.58], [2.908, 9.655, 16.894], [3.454, 9.576, 19.205], [0.346, 9.401, 17.109], [6.987, 4.884, 14.818], [0.14, 5.925, 13.804], [4.231, 8.656, 14.31], [7.659, 3.873, 13.015], [1.814, 5.62, 18.77], [0.283, 2.955, 15.592], [5.327, 0.766, 15.543], [5.035, 6.466, 14.382], [5.048, 2.857, 18.855], [1.284, 10.384, 14.866], [8.831, 0.198, 19.084], [9.374, 1.571, 15.396]]}, "run_times": ["melt and quench of 2 cells with the learned potential PET-MAD, 64 runs (168 atoms): 2,762 to 5,632 s each on 4 vCPUs (AMD EPYC, Intel Xeon).", "r²SCAN relaxation, 128 runs (168 atoms): 359 to 2,607 s each on 16 vCPUs (AMD EPYC, Intel Xeon).", "HSE06 single point, 4 runs (168 atoms): 468 to 1,078 s each on 16 vCPUs (AMD EPYC, Intel Xeon)."]}